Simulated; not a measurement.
{"formula": "BaLaNi2Ge4", "space_group": "Amm2", "property": "relaxed structure and formation energy", "method": {"name": "r²SCAN", "program": "dft", "known_error": "On alloys and other crystals with few anions or none in our tests, it missed measured formation enthalpies by 0.05 eV per atom and volumes by 1.5% on average. Its competing phases and elements may have used any of our builds. Put on one zero, their energies agreed within 0.13 meV per atom in nine of ten, but about one magnetic run in fifty ended in another state."}, "notes": ["A learned potential took the relaxation's first steps, and DFT finished it. No distortion of lower symmetry was looked for, except any that an order of spins or orbitals brings, so the crystal may be unstable against one.", "The hull is built from a list of measured and predicted phases of these elements, in the same method. Most of those were relaxed by a learned potential and then loosely by DFT, which in a few left the potential's cell as it was.", "In our tests the cohesive energies of 22 transition metals missed by 0.4 eV per atom on average, and a compound carries its elements' errors in proportion.", "The states at the Fermi level are averaged over about 0.1 eV.", "A label such as Ni1 counts that element's sites, in the structure's order.", "Our list of phases has no other structure of this formula, so none was compared."], "values": {"formation_energy_eV_per_atom": -0.631, "energy_above_hull_meV_per_atom": 55, "cohesive_energy_eV_per_atom": 4.48, "band_gap_eV": 0.0, "states_at_fermi_level_per_eV_per_atom": 0.47, "unenhanced_sommerfeld_coefficient_mJ_per_K2_per_mol_of_atoms": 1.11, "density_g_per_cm3": 6.94, "volume_Å3_per_atom": 20.46, "magnetic_order": "none", "dimensions_of_bonding": 3, "is_polar": true, "nearest_neighbours_Å": {"Ni–Ge": 2.33, "La–Ge": 3.19, "Ba–Ge": 3.3}, "neighbours": {"Ba": "10 Ge at 3.30 to 3.47 Å and 4 Ni at 3.37 Å", "La": "10 Ge at 3.19 to 3.42 Å and 4 Ni at 3.31 Å", "Ni1": "5 Ge (1 at 2.33, 2 at 2.41 and 2 at 2.50 Å) and 4 La at 3.31 Å", "Ni2": "5 Ge (2 at 2.41, 2 at 2.50 and 1 at 2.57 Å) and 4 Ba at 3.37 Å", "Ge1 and Ge4": "4 Ni at 2.41 to 2.50 Å, 4 Ge at 3.08 Å, 2 La at 3.19 to 3.23 Å and 2 Ba at 3.31 to 3.35 Å", "Ge2": "1 Ni at 2.33 Å, 2 Ge at 2.59 Å, 4 La at 3.27 Å and 2 Ba at 3.47 Å", "Ge3": "1 Ni at 2.57 Å, 2 Ge at 2.59 Å, 4 Ba at 3.30 Å and 2 La at 3.42 Å"}, "shortest_distances_of_other_pairs_Å": {"Ni–Ni": 3.83}, "lowest_mixture_of_other_formulas": [{"formula": "LaNiGe2", "space_group": "Cmcm", "share_of_atoms": 0.5, "formation_energy_eV_per_atom": -0.809, "structure_is_from": "the Materials Project"}, {"formula": "BaNi2Ge2", "space_group": "Cmcm", "share_of_atoms": 0.312, "formation_energy_eV_per_atom": -0.522, "structure_is_by_analogy": true}, {"formula": "BaGe2", "space_group": "Pnma", "share_of_atoms": 0.188, "formation_energy_eV_per_atom": -0.631, "structure_is_from": "the Materials Project"}], "energy_above_that_mixture_meV_per_atom": 55}, "structure": {"cell": {"a": 4.261, "b": 4.439, "c": 17.312}, "sites": [["Ba", "2a", 0, 0, 0], ["La", "2b", 0.5, 0, 0.2184], ["Ni", "2a", 0, 0, 0.7887], ["Ni", "2b", 0.5, 0, 0.4201], ["Ge", "2a", 0, 0, 0.3553], ["Ge", "2a", 0, 0, 0.6538], ["Ge", "2b", 0.5, 0, 0.5682], ["Ge", "2b", 0.5, 0, 0.8536]], "relaxed_in": "r²SCAN", "before_relaxation": {"source": "a calculated one from the Open Quantum Materials Database", "space_group": "Amm2", "cell": {"a": 4.289, "b": 4.439, "c": 17.453}, "sites": [["Ba", "2a", 0, 0, 0], ["La", "2b", 0.5, 0, 0.2184], ["Ni", "2a", 0, 0, 0.7873], ["Ni", "2b", 0.5, 0, 0.4218], ["Ge", "2a", 0, 0, 0.3547], ["Ge", "2a", 0, 0, 0.653], ["Ge", "2b", 0.5, 0, 0.5674], ["Ge", "2b", 0.5, 0, 0.8534]]}}, "notes_on_the_results": {"notes": ["The formation energy is relative to bcc Ba, double hcp La, ferromagnetic fcc Ni and diamond Ge.", "No lower state came from starting with parallel or opposed spins."]}, "run_times": {"relaxation_and_ground_state": ["The learned potential PET-OMat, first guess at the structure, which DFT may not use (8 atoms): 9 s on 4 vCPUs (AMD EPYC).", "r²SCAN single point, 9 runs (8 atoms): from 14 s (240 k-points, light settings) to 35 s (512 k-points) on 4 vCPUs (AMD EPYC), summing to 3.3 min.", "r²SCAN single point, 4 runs (16 atoms, spin-polarised, light settings): from 13 s (108 k-points) to 30 s (98 k-points) on 16 vCPUs (AMD EPYC), summing to 76 s.", "r²SCAN relaxation (8 atoms, 280 k-points, 6 steps): 16 s on 16 vCPUs (AMD EPYC).", "r²SCAN single point with band energies (8 atoms, 270 k-points, bands at 238 k-points): 13 s on 16 vCPUs (AMD EPYC).", "Together these used 42 vCPU-minutes."]}}